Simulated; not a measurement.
{"formula": "LuAsSe", "space_group": "Pnma", "property": "band gap", "method": {"name": "HSE06, without phonons or spin–orbit coupling", "program": "dft", "known_error": "In our tests HSE06 closed several narrow gaps, of up to 0.3 eV, and an optical one of 0.75 eV. A zero can also be false where the real crystal has a lower symmetry."}, "notes": ["The calculation keeps the crystal's symmetry, so it could miss a gap that needs orbitals or charges to order, or atoms to pair."], "caution": "The crystal's structure or ground state is in some doubt; see the notes after the results.", "structure": {"cell": {"a": 17.185, "b": 3.837, "c": 3.863}, "sites": [["Lu", "4c", 0.1394, 0.25, 0.2355], ["As", "4c", 0.0014, 0.25, 0.719], ["Se", "4c", 0.312, 0.25, 0.2379]], "relaxed_in": "r²SCAN", "starting_structure": "a calculated one from the Materials Project"}, "values": {"band_gap_eV": 0.0}, "ground_state": {"method": "r²SCAN", "program": "dft", "energy_above_hull_meV_per_atom": 10, "band_gap_eV": 0.0, "magnetic_order": "none"}, "notes_on_the_results": {"notes": ["The bands touch, cross or nearly do, so any gap is under 0.05 eV.", "The band edges aren't followed once the gap has closed, so how far the bands overlap or have crossed is unknown.", "The remaining notes are on the crystal's structure and ground state.", "The ground state's bands, in r²SCAN, touch or overlap only slightly, and that functional can close a real gap."]}, "run_times": {"this_property": ["HSE06 single point with band energies (12 atoms, 96 k-points, bands at 7 k-points): 66 s on 16 vCPUs (AMD EPYC)."]}}